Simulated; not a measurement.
{"formula": "AgZnF5", "space_group": "P-1", "property": "relaxed structure and formation energy", "method": {"name": "r²SCAN", "program": "dft", "known_error": "On oxides and halides in our tests, it missed measured formation enthalpies by 0.07 eV per atom and volumes by 1% on average. Its competing phases and elements may have used any of our builds. Put on one zero, their energies agreed within 0.13 meV per atom in nine of ten, but about one magnetic run in fifty ended in another state."}, "notes": ["The hull is built from a list of measured and predicted phases of these elements, in the same method. Most of those were relaxed by a learned potential and then loosely by DFT, which in a few left the potential's cell as it was.", "In our tests the cohesive energies of 22 transition metals missed by 0.4 eV per atom on average, and a compound carries its elements' errors in proportion.", "A label such as Ag1 counts that element's sites, in the structure's order.", "The formation energy is relative to fcc Ag, hcp Zn and F₂ molecules.", "In our tests on oxides and fluorides of Cu or Ag that is beyond divalent, the gap in r²SCAN was typically 45 to 65% narrower than HSE06's, which may itself be too wide."], "values": {"formation_energy_eV_per_atom": -1.74, "energy_above_hull_meV_per_atom": 46, "cohesive_energy_eV_per_atom": 2.99, "band_gap_eV": 0.78, "gap_is_direct": false, "least_direct_gap_eV": 0.87, "density_g_per_cm3": 4.24, "volume_Å3_per_atom": 15.02, "magnetic_order": "none", "dimensions_of_bonding": 3, "is_polar": false, "nearest_neighbours_Å": {"Ag–F": 1.92, "Zn–F": 1.96}, "neighbours": {"Ag1": "6 F (2 at 1.93, 2 at 1.96 and 2 at 2.50 Å)", "Ag2": "4 F (2 at 1.92 and 2 at 1.94 Å) [AgF₄ square]", "Zn": "6 F at 1.96 to 2.04 Å [ZnF₆ octahedron, angles 82 to 100°]", "F1, F2, F3 and F5": "1 Ag at 1.92 to 1.96 Å and 1 Zn at 1.99 to 2.04 Å (Ag–F–Zn 108 to 175°)", "F4": "2 Zn at 1.96 and 2.01 Å (98° apart) and 1 Ag at 2.50 Å"}, "shortest_distances_of_other_pairs_Å": {"Zn–Zn": 2.99, "Ag–Zn": 3.21}, "lowest_mixture_of_other_formulas": [{"formula": "Ag2ZnF8", "space_group": "P2_1/c", "share_of_atoms": 0.786, "formation_energy_eV_per_atom": -1.566, "structure_is_by_analogy": true}, {"formula": "ZnF2", "space_group": "P4_2/mnm", "share_of_atoms": 0.214, "formation_energy_eV_per_atom": -2.591, "structure_is_from": "the Materials Project"}], "energy_above_that_mixture_meV_per_atom": 46}, "structure": {"cell": {"a": 5.007, "b": 6.095, "c": 7.124, "alpha": 100.56, "beta": 88.02, "gamma": 100.27}, "sites": [["Ag", "1a", 0, 0, 0], ["Ag", "1g", 0, 0.5, 0.5], ["Zn", "2i", 0.4795, 0.325, 0.8215], ["F", "2i", 0.2177, 1.0266, 0.7694], ["F", "2i", 0.1797, 0.46, 0.7225], ["F", "2i", 0.2612, 0.8521, 0.0979], ["F", "2i", 0.3127, 0.3729, 0.0825], ["F", "2i", 0.3344, 0.6844, 0.4324]], "relaxed_in": "r²SCAN", "before_relaxation": {"source": "a calculated one from the Alexandria database", "space_group": "P-1", "cell": {"a": 5.164, "b": 5.884, "c": 7.466, "alpha": 104.57, "beta": 92.34, "gamma": 104.32}, "sites": [["Ag", "1a", 0, 0, 0], ["Ag", "1g", 0, 0.5, 0.5], ["Zn", "2i", 0.4758, 0.2974, 0.804], ["F", "2i", 0.1849, 0.9823, 0.7581], ["F", "2i", 0.1969, 0.4447, 0.7096], ["F", "2i", 0.2779, 0.8839, 0.1163], ["F", "2i", 0.3039, 0.3763, 0.0594], ["F", "2i", 0.3439, 0.6895, 0.4331]]}}, "notes_on_the_results": {"notes": ["DFT reaches this structure both by itself and after a learned potential has taken the relaxation's first steps. No distortion of lower symmetry was looked for, except any that an order of spins or orbitals brings, so the crystal may be unstable against one.", "Through its 6 F, Ag1 shares edges with 2 Zn, and corners with 4 Zn. Through its 4 F, Ag2 shares corners with 4 Zn. Through its 6 F, Zn shares edges with 1 Ag and 1 Zn, and corners with 4 Ag.", "Another structure of this formula, one from the Materials Project in space group P-1 too but with its atoms arranged differently, lies 21 meV per atom above the crystal.", "No lower state came from starting with parallel or opposed spins.", "The band gap is indirect, from the zone-boundary point k = (0.5, 0, 0.5) to the zone-boundary point k = (0.5, −0.5, 0.5). The least direct gap lies at a point near k = (0.38, 0.06, −0.38). Here k is in the reciprocal axes of the conventional cell."]}, "run_times": {"relaxation_and_ground_state": ["The learned potential PET-MAD, first guess at the structure, which DFT may not use (14 atoms): 13 s on 4 vCPUs (Intel Xeon).", "r²SCAN single point, 4 runs (14 atoms): from 7 s (90 k-points, spin-polarised, light settings) to 14 s (192 k-points) on 16 vCPUs (AMD EPYC), summing to 44 s.", "r²SCAN single point, 2 runs (14 atoms): 15 s (90 k-points, light settings) and 25 s (48 k-points, spin-polarised) on 4 vCPUs (AMD EPYC).", "r²SCAN relaxation, 4 runs (14 atoms): from 8 s (60 k-points, 2 steps) to 29 s (72 k-points, spin-polarised, 8 steps) on 16 vCPUs, summing to 80 s.", "r²SCAN single point with band energies, 3 runs (14 atoms, 120 k-points): from 10 s (bands at 61 k-points) to 19 s (bands at 322 k-points) on 16 vCPUs (AMD EPYC), summing to 39 s.", "Together these used 47 vCPU-minutes."]}}